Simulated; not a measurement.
{"formula": "C12H6Br4O4S", "space_group": "C2/c", "property": "band gap", "method": {"name": "HSE06, without phonons or spin–orbit coupling, but for the values that name the coupling", "program": "dft", "known_error": "In our tests on crystals of molecules or rare-gas atoms, HSE06's gap was 2 to 4.6 eV narrower than our G₀W₀'s and 3.8 narrower than one measured band gap, though 0.3 above one edge of absorption."}, "notes": ["HSE06's band edges were sought on its k-mesh, at points where the ground state's bands lie at or near their edges, and where its own levels pointed to a narrower gap. So a place that symmetry doesn't fix is usually taken from those bands, and is only rough.", "Coordinates of k are in the reciprocal axes of the conventional cell."], "values": {"band_gap_eV": 4.05, "gap_type": "indirect, but nearly direct", "valence_top_at": "zone-boundary point k = (1, 0, 0)", "conduction_bottom_at": "near k = (0.31, 0.01, −0.24)", "least_direct_gap_eV": 4.06, "least_direct_gap_at": "near k = (0, 0.67, 0)", "band_gap_with_spin_orbit_eV": 4.05}, "structure": {"cell": {"a": 13.496, "b": 11.929, "c": 9.104, "beta": 92.34}, "sites": [["C", "8f", 0.0732, 0.2035, 0.4316], ["C", "8f", 0.0938, 0.2741, 0.3148], ["C", "8f", 0.1432, 0.1252, 0.4768], ["C", "8f", 0.1828, 0.2676, 0.2437], ["C", "8f", 0.2344, 0.115, 0.4084], ["C", "8f", 0.2482, 0.3114, 0.7081], ["H", "8f", 0.0031, 0.208, 0.4851], ["H", "8f", 0.1433, 0.4698, 0.5997], ["H", "8f", 0.1973, 0.3221, 0.1519], ["O", "8f", 0.0372, 0.4273, 0.1265], ["O", "8f", 0.2034, 0.4641, 0.5434], ["S", "4e", 0, 0.3664, 0.25], ["Br", "8f", 0.1164, 0.0276, 0.6328], ["Br", "8f", 0.1281, 0.3276, 0.805]], "relaxed_in": "r²SCAN+rVV10", "starting_structure": "a measured one from the Crystallography Open Database"}, "ground_state": {"method": "r²SCAN+rVV10", "program": "dft", "energy_above_hull_meV_per_atom": 265, "band_gap_eV": 3.3, "magnetic_order": "none"}, "notes_on_the_results": {"notes": ["Spin–orbit coupling doesn't change the gap in r²SCAN on this structure, and so is taken not to change HSE06's."]}, "run_times": {"this_property": ["HSE06 single point with band energies (54 atoms, 8 k-points, bands at 5 k-points): 40 s on 32 vCPUs (Intel Xeon).", "r²SCAN single point, 2 runs (54 atoms): 6 s (18 k-points) and 9 s (48 k-points) on 16 vCPUs (AMD EPYC).", "r²SCAN single point with band energies, 3 runs (54 atoms, 18 k-points): from 10 s (bands at 15 k-points) to 56 s (bands at 59 k-points) on 16 vCPUs, summing to 79 s.", "r²SCAN+SOC single point with band energies (54 atoms, 18 k-points, with a search for the band edges over many further k-points): 44 s on 16 vCPUs (Intel Xeon).", "Together these used 58 vCPU-minutes.", "Of these, the runs added for a study of the band edges with spin–orbit coupling (methods run: r²SCAN, r²SCAN+SOC) used 37 vCPU-minutes.", "A calculation may also rest on runs that weren't added for it."]}}